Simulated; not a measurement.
{"step": "Ru(cymene)(chd)* + O* → Ru(cyclo[CH2CHCHCHCHCH])(cymene)* + OH*", "covered_by": "O*, 12 in the cell, or 7.5 a nm²", "abbreviations": {"cymene": "p-cymene, C10H14", "chd": "1,3-cyclohexadiene, C6H8"}, "face": "Ru(0001)", "about": "Part of a network of reactions for the thermal atomic layer deposition of Ru on itself. The slab was cut from the crystal at rev-vdW-DF2's lattice (a = 2.711, c = 4.276 Å), and is 6.4 Å thick, with its lowest 50% of atoms held. In rev-vdW-DF2's tests of this slab with Cl, CO and an adatom, a finer k-mesh than the energies' moved an energy of adsorption by up to 0.01 eV (0.5%), a wider cell (where the site was the same) by 0.01 eV (0.6%), and more held layers by 0.07 eV (3.3%), where the percentages are of those energies' mean size.", "method": "Plane-wave PAW DFT in our DFT code. rev-vdW-DF2 made the structures and vibrations, from starts that learned potentials proposed, and r²SCAN+rVV10, optB88-vdW and RPBE are single points on those structures. optB88-vdW is close kin to rev-vdW-DF2, so their agreement shows little. RPBE has no dispersion, so it binds large fragments too weakly, to the slab and to each other. A star marks what is adsorbed. Energies are electronic, with no zero-point energy unless they say so. PET-MAD ran with D3 dispersion. The slab is Ru100, with its lowest 50 atoms held, in a cell of 1.59 nm² by 27.5 Å, with a dipole correction. Its k-mesh is 2×2 shifted for structures and 3×3 shifted for energies, which are extrapolated from a Gaussian smearing of 0.2 eV. Each energy had a search for lower electronic states. rev-vdW-DF2's also tested for a magnet, and the other methods have spin only where it found one. In a bond or a structure the slab's atoms are marked (s) and the layer's (l), and z is from the slab's highest atom under the layer alone. Atoms count as bonded within 1.22 times the sum of their covalent radii plus 0.1 Å, and hollows of different stacking aren't told apart. Wavenumbers are with the slab held still, so by the reduced mass the stretch of a bond to one of its atoms is too low, by up to about half where that atom is much the lighter. The layer is held still too, so the stretch of a heavy atom's bond to one of its light atoms can be several times too low. The layer's copies are spectators, and whatever the equation names is added to them. Every structure has that same count, which stay whole on the slab but are arranged anew, and its energy is taken against the layer alone, as its own search arranged it, which needn't be the lowest way. What is added can squeeze the spectators into the rest of a small cell, which can cost more than on a wide face at this coverage. Only a metal atom that is added, bare or in a complex, may bond to spectators, and not if one of its ligands is their like. Any other bond to one counts as another species, and so as another step. Whether such a layer would form, or last at a process's temperature, isn't tested here. Each reactant and product is at its lowest found, in a cell of its own with the whole layer. But Ru(cymene)(chd)* was sought by landing the free molecule, so a lower form may lie behind a barrier. A path may pass through such a form, and the values still count from the given one.", "the_layer_alone_in_rev-vdW-DF2": {"copies_by_their_bonds": {"O to 3 Ru": 12}}, "search": "The learned potential PET-MAD began 18 scans and 40 guesses with the bonds half made, tried tops in 80 further arrangements of the spectators, and refined the lowest. DFT tried 3 of its lowest paths, and a lower one may exist. Moves between sites, of the spectators too, are taken to be faster than the step.", "known_errors": ["Against 15 barriers of small molecules on Ru, Rh, Ir and NiAl, derived from measurements (three are those of functionals that match molecular beams, one of them RPBE), the mean absolute error was 0.41 eV (46% of the mean size) in rev-vdW-DF2, 0.50 (55%) in r²SCAN+rVV10, 0.35 (39%) in optB88-vdW and 0.16 (18%) in RPBE. On average rev-vdW-DF2 put the 7 from the gas 0.56 eV (77%) too low, the 5 splittings on the surface 0.29 eV (31%) too low and the 3 recombinations 0.28 eV (22%) too high. In rev-vdW-DF2, 29 differences between them of over 0.2 eV (0.87 on average) were 58% off, and 86% had the right sign. So rev-vdW-DF2 missed our pass mark (0.2 eV and 25%, with differences under 50% off and 85% right in sign). RPBE met it. Trends between faces are barely tested. No measured case had a halogen, a precursor or a large ligand, or was on Mo or a silicide.", "In all 26 whole reactions that were checked against tabulated enthalpies (of metal halides, carbonyls and RuO₄), all four methods put the way from the gaseous precursor to the film too far uphill, by a mean 1.6 to 1.9 eV a molecule (47% to 57% of the mean size). Their spread doesn't show this error, and how it's shared among the steps is unknown.", "That check is of clean faces. Among spectators only two values were checked, water's binding among O on Ru and CO's barrier to burning among O on Rh (with 0.44 of a layer, against the measured 0.5), and the mean absolute error was 0.18 eV (20% of the mean size) in rev-vdW-DF2, 0.33 (37%) in r²SCAN+rVV10, 0.18 (21%) in optB88-vdW and 0.27 (30%) in RPBE. These are too few for a pass.", "A lower arrangement may exist. A fragment that is no step's reactant has seldom had such a start.", "Of 161 random states and tops on covered faces, a search twice as long from another seed found one lower by over 0.1 eV for 29 (18%), by 1.12 eV at most, and only a higher one for 25. It found one for 1 of the 2 that had none.", "In 14 random cases with no spin in the narrower cells, VASP's r²SCAN+rVV10 gave the saddles' heights over their two ends within 0.008 eV of this program's on average (1.0% of their mean size), and 0.04 eV at worst."], "outcome": "The top is a saddle that was converged on DFT's forces, with a negative curvature along its mode. DFT relaxations from its two sides gave the structures before and after it. Those could stop at 0.05 eV/Å, so either may be a shelf and no true minimum.", "top_above_the_reactants_eV": {"covered": {"rev-vdW-DF2": 0.55, "r²SCAN+rVV10": 0.56, "optB88-vdW": 0.61, "RPBE": 1.12, "range": "0.57 eV, 80% of their mean size (0.06 eV without RPBE)"}, "clean": {"rev-vdW-DF2": 1.85, "r²SCAN+rVV10": 2.07, "optB88-vdW": 1.7, "RPBE": 1.14}}, "rise_of_the_top_from_the_clean_face_eV": {"rev-vdW-DF2": 0.01, "r²SCAN+rVV10": 0.16, "optB88-vdW": -0.14, "RPBE": -0.33, "range": "0.49 eV, 306% of their mean size (0.30 eV without RPBE)", "signs": "differ"}, "rates": {"about": "By transition-state theory, at kT/h over the highest in free energy of the top and the two sides, with no tunnelling, diffusion or count of equivalent paths. Where two fragments meet, a constant is per site, and is to be multiplied by both coverages. The adsorbate's atoms vibrate harmonically on a rigid slab, with imaginary modes and those under 50 cm⁻¹ raised to that, which understates the entropy of what is loosely bound. They leave out the layer's own vibrations and the entropy of its arrangements. The products apart have no energy here, so no rise to them is counted.", "°C": [200, 300, 400], "forward": {"rev-vdW-DF2_zero_point_change_to_the_top_eV": -0.18, "rev-vdW-DF2_prefactor_over_the_top_at_300_°C_per_s": "1.3e+12", "log10_rate_constant_per_s": {"rev-vdW-DF2": [8.2, 8.9, 9.4], "r²SCAN+rVV10": [8.0, 8.8, 9.3], "optB88-vdW": [7.5, 8.3, 8.9], "RPBE": [2.1, 3.8, 5.1], "range": [6.1, 5.1, 4.3], "range_without_RPBE": [0.7, 0.6, 0.5]}}}, "in_rev-vdW-DF2": {"apart": {"Ru(cymene)(chd)*": "it lies clear of the slab", "O*": "O to 3 Ru"}, "along_the_path": {"before": {"eV_against_the_top_on_the_structures_mesh": -0.54, "parting_C32–H34_Å": 1.1, "forming_H34–O40_Å": 2.58, "bonded": "O to 3 Ru"}, "top": {"eV_against_the_top_on_the_structures_mesh": 0.0, "parting_C32–H34_Å": 1.32, "forming_H34–O40_Å": 1.32, "bonded": "O to 3 Ru"}, "after": {"eV_against_the_top_on_the_structures_mesh": -0.78, "parting_C32–H34_Å": 2.31, "forming_H34–O40_Å": 0.98, "bonded": "O to 3 Ru"}}, "at_the_top": {"bonds_to_the_slab_Å": {"O40–Ru(s)": [2.08, 2.08, 2.16]}, "own_bonds_Å": {"Ru1–C6": 2.28, "C2–C6": 1.5, "Ru1–C7": 2.25, "C6–C7": 1.42, "Ru1–C9": 2.28, "C7–C9": 1.42, "Ru1–C11": 2.27, "C9–C11": 1.42, "C11–C12": 1.51, "C12–C14": 1.53, "C12–C18": 1.54, "Ru1–C22": 2.19, "C11–C22": 1.43, "Ru1–C24": 2.21, "C6–C24": 1.42, "C22–C24": 1.43, "Ru1–C26": 2.17, "Ru1–C28": 2.19, "C26–C28": 1.43, "Ru1–C30": 2.21, "C28–C30": 1.42, "Ru1–C32": 2.41, "C30–C32": 1.45, "C32–H33": 1.15, "C32–H34": 1.32, "C32–C35": 1.52, "Ru1–C38": 2.23, "C26–C38": 1.42, "C35–C38": 1.51}, "bader_charge_e": 0.23, "bader_charges_e": {"Ru1": 0.71, "C2": 0.03, "C6": -0.04, "C7": -0.08, "C9": -0.08, "C11": -0.06, "C12": 0.09, "C14": 0.02, "C18": 0.02, "C22": -0.1, "C24": -0.08, "C26": -0.09, "C28": -0.09, "C30": -0.09, "C32": -0.21, "C35": 0.07, "C38": -0.09, "O40": -0.93}, "work_function_eV": {"the_layer_alone": 6.06, "with_it": 3.4}, "wavenumbers_cm-1": "1300i 32 34 38 51 58 74 86 98 109 111 151 163 181 201 225 236 244 264 280 292 301 307 328 349 375 382 405 407 425 434 462 517 547 554 561 579 617 644 670 680 787 799 833 846 853 874 875 878 905 911 916 925 928 941 945 963 973 983 997 1015 1023 1038 1039 1071 1092 1092 1118 1132 1139 1152 1170 1187 1197 1245 1269 1281 1284 1297 1309 1350 1352 1360 1367 1372 1377 1403 1423 1426 1431 1434 1436 1441 1449 1459 1464 1465 1483 1517 2278 2902 2905 2937 2941 2955 2979 3000 3006 3013 3018 3027 3031 3062 3067 3074 3078 3080 3091 3095 3112", "to_the_nearest_spectators_Å": ["H10–O(l) 2.23", "H8–O(l) 2.27", "H8–O(l) 2.38"], "structure_Å": "Ru1 0.00 0.00 4.76; C2 3.41 0.38 4.48; H3 4.32 -0.24 4.42; H4 3.54 1.12 5.28; H5 3.31 0.90 3.51; C6 2.23 -0.51 4.73; C7 1.58 -1.17 3.65; H8 1.93 -0.97 2.64; C9 0.47 -2.03 3.85; H10 0.01 -2.50 2.98; C11 -0.07 -2.23 5.14; C12 -1.23 -3.17 5.38; H13 -1.74 -2.83 6.30; C14 -2.25 -3.19 4.23; H15 -1.83 -3.64 3.32; H16 -2.61 -2.18 3.97; H17 -3.12 -3.80 4.51; C18 -0.67 -4.58 5.63; H19 -0.15 -4.95 4.73; H20 0.04 -4.60 6.46; H21 -1.49 -5.28 5.85; C22 0.54 -1.53 6.23; H23 0.11 -1.63 7.23; C24 1.67 -0.69 6.03; H25 2.10 -0.16 6.88; C26 -1.32 1.28 5.90; H27 -1.37 1.17 6.99; C28 -0.30 2.10 5.32; H29 0.40 2.66 5.94; C30 -0.11 2.03 3.91; H31 0.75 2.51 3.44; C32 -1.07 1.34 3.07; H33 -1.07 1.76 2.00; H34 -0.65 0.25 2.45; C35 -2.45 1.08 3.65; H36 -2.97 0.33 3.04; H37 -3.08 1.98 3.67; C38 -2.15 0.53 5.03; H39 -2.82 -0.20 5.47; O40 -0.50 -0.54 1.40; Ru(s) -0.41 -2.12 -0.07; Ru(s) -1.72 0.13 -0.15; Ru(s) 0.84 0.11 -0.06; O(l) -0.41 -3.71 1.15; O(l) 3.61 -1.47 1.20; O(l) 2.26 0.87 1.16"}}, "notes": ["Ru(cymene)(chd)* is bound differently on the clean face (C to 1 Ru (×3); H to 1 Ru), so the two faces' values are of unlike states.", "Some of the clean face's values are from a cell of another width."], "doubts": ["Some of these results are doubtful; see the notes after them."], "notes_on_the_results": {"doubts": ["Ru(cymene)(chd)* has no bond to the surface, but a Bader charge of +0.57 e in rev-vdW-DF2. The energy of such a transfer of charge depends on the cell's area, and these functionals tend to overstate it."]}, "run_times": ["a search for a fragment's layers with the learned potential PET-MAD (137 atoms): 3,325 s on 16 vCPUs (AMD EPYC).", "anneals by molecular dynamics, and relaxations with a learned potential, and not DFT (112 atoms): 113 s on one shared H100.", "relaxations with a learned potential, and not DFT (112 atoms): 1 s on one shared H100.", "rev-vdW-DF2 relaxation of a slab in our DFT code, 4 runs (112 atoms): 83 to 99 s each on 16 vCPUs (AMD EPYC).", "rev-vdW-DF2 single point on a slab in our DFT code, with a search for lower electronic states, 3 runs (112 atoms): 66 to 700 s each on 16 vCPUs (AMD EPYC).", "a search for a fragment's poses with the learned potential PET-MAD (139 atoms): 688 s on 16 vCPUs (AMD EPYC).", "a search for a step's saddles with the learned potential PET-MAD, 2 runs (140 to 152 atoms): 3,463 to 3,711 s each on 16 vCPUs (AMD EPYC).", "a search for a fragment's poses among spectators with the learned potential PET-MAD (151 atoms): 557 s on 16 vCPUs (AMD EPYC).", "rev-vdW-DF2 search for a saddle and its ends in our DFT code, with the learned potential PET-MAD choosing the steps (152 atoms): 2,902 s on 16 vCPUs (AMD EPYC).", "r²SCAN+rVV10 single point on a slab in our DFT code, with a search for lower electronic states, 2 runs (112 to 152 atoms): 411 to 515 s each on 16 vCPUs (AMD EPYC).", "optB88-vdW single point on a slab in our DFT code, with a search for lower electronic states, 2 runs (112 to 152 atoms): 93 to 549 s each on 16 vCPUs (AMD EPYC, Intel Xeon).", "RPBE single point on a slab in our DFT code, with a search for lower electronic states, 2 runs (112 to 152 atoms): 111 to 118 s each on 16 vCPUs (AMD EPYC).", "a run of our DFT code that needed more memory (152 atoms): 768 s on 16 vCPUs (Intel Xeon).", "rev-vdW-DF2 single point on a slab in our DFT code, with a search for lower electronic states (152 atoms): 1,002 s on 32 vCPUs (Intel Xeon).", "rev-vdW-DF2 force constants of an adsorbate by finite differences in our DFT code, 7 runs (152 atoms): 1,899 to 7,159 s each on 16 vCPUs (AMD EPYC, Intel Xeon)."]}